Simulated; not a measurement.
{"formula": "Sc4CN", "space_group": "P2/m", "property": "plasma frequency and Fermi velocity", "method": {"name": "r²SCAN", "program": "The DFT code and BoltzTraP2 26.3.1", "known_error": "In our tests on 28 metals, its plasma frequencies missed the measured ones by 13% in the median and were mostly too high, most of all in the magnets Fe and FeSn, at 1.7 and 2.6 times the measured."}, "notes": ["BoltzTraP2 interpolated the bands from 540 irreducible k-points. The sums over the Fermi surface are at 300 K, without spin–orbit coupling. The plasma frequency is Drude's, unscreened. All electrons are taken to have one mean free path λ, which isn't calculated. Correlations that make electrons heavier are left out.", "These are the figures of the magnetic order that is given, and can change much with that order."], "caution": "The crystal's structure or ground state is in some doubt; see the notes after the results.", "values": {"plasma_frequency_eV": 2.61, "rms_fermi_velocity_1e5_m_per_s": 2.61, "resistivity_times_mean_free_path_1e-16_ohm_m2": 19.7, "lowest_plasma_frequency_eV": 2.49, "highest_plasma_frequency_eV": 2.82, "resistivity_times_mean_free_path_along_best_axis_1e-16_ohm_m2": 17.3, "resistivity_times_mean_free_path_along_worst_axis_1e-16_ohm_m2": 21.3}, "structure": {"cell": {"a": 5.471, "b": 3.281, "c": 5.672, "beta": 90.06}, "sites": [["Sc", "2m", 0.2231, 0, 0.3356], ["Sc", "2n", 0.2266, 0.5, 0.8309], ["C", "1a", 0, 0, 0], ["N", "1f", 0, 0.5, 0.5]], "relaxed_in": "r²SCAN", "starting_structure": "a calculated one from the Alexandria database"}, "ground_state": {"method": "r²SCAN", "program": "dft", "energy_above_hull_meV_per_atom": 31, "magnetic_order": "antiferromagnetic"}, "notes_on_the_results": {"notes": ["The plasma frequency is 2.82 eV at 13° from a and 2.49 across that direction, with a root mean square of 2.61. On their own k-mesh, these sums have 0.65 states per eV and atom at the Fermi level.", "The resistivity times λ is 17.3 × 10⁻¹⁶ Ω m² at 14° from a, 21.1 along b and 21.3 at 14° from the normal to the ab plane, with a harmonic mean of 19.7.", "The remaining notes are on the crystal's structure and ground state.", "Only some starts reach its moments, and DFT often gives such a metal moments that the real one lacks, so this one's may not be real."]}, "run_times": {"this_property": ["r²SCAN single point with band energies, 3 runs (6 atoms, 882 k-points, spin-polarised): from 35 s (bands at 200 k-points) to 38 s (bands at 540 k-points) on 16 vCPUs (AMD EPYC), summing to 1.8 min.", "BoltzTraP2, band interpolation and Boltzmann transport, 2 runs (6 atoms, 8 bands): 4 s (200 irreducible k-points) and 4 s (540 irreducible k-points) on 4 vCPUs (AMD EPYC).", "Together these used 30 vCPU-minutes."]}}